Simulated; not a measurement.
{"formula": "Zr3TiZn2", "space_group": "P4/mmm", "property": "magnetic ground state among collinear orders", "method": {"name": "r²SCAN", "program": "dft", "known_error": "On metals with no moment on V to Ni or in an f shell in our tests, it told rightly whether a magnet has a net moment or is an antiferromagnet in 4 of 7, gave moments to 7 of 18 that have no magnetic order, and made weak magnets' moments several times too large. Its competing phases and elements may have used any of our builds. Put on one zero, their energies agreed within 0.13 meV per atom in nine of ten, but about one magnetic run in fifty ended in another state."}, "notes": ["The moments are spins alone, and a site's is that within a sphere whose radius is about 0.4 of its atom's shortest bond.", "r²SCAN can give a metal moments that are too large, or that the real one lacks, and can choose the wrong order."], "caution": "Some of these results are doubtful; see the notes after them.", "structure": {"cell": {"a": 3.352, "c": 10.267}, "sites": [["Zr", "1a", 0, 0, 0], ["Zr", "2g", 0, 0, 0.3256], ["Ti", "1d", 0.5, 0.5, 0.5], ["Zn", "2h", 0.5, 0.5, 0.1639]], "relaxed_in": "r²SCAN", "starting_structure": "a calculated one from the Alexandria database"}, "values": {"magnetic_order": "antiferromagnetic", "kind_of_order_is_decided_in_this_method": true, "net_moment_μB_per_formula_unit": 0.0, "site_moments_μB": {"Ti": [1.37, -1.37]}, "list_of_orders": [{"order": "the ground state's order (spins opposed in all of the Ti–Ti pairs at 3.35 Å and none at 10.27 Å)", "energy_meV_per_magnetic_atom": -161}, {"order": "spins opposed in all of the Ti–Ti pairs at 3.35 Å and all at 10.27 Å", "energy_meV_per_magnetic_atom": -158}, {"order": "spins opposed in half of the Ti–Ti pairs at 3.35 Å and all at 10.27 Å (0.9 μB on Ti)", "energy_meV_per_magnetic_atom": -53}, {"order": "spins opposed in none of the Ti–Ti pairs at 3.35 Å and all at 10.27 Å", "energy_meV_per_magnetic_atom": -13.4}, {"order": "parallel spins (1.1 μB on Ti)", "energy_meV_per_magnetic_atom": 0}]}, "ground_state": {"method": "r²SCAN", "program": "dft", "energy_above_hull_meV_per_atom": 18}, "notes_on_the_results": {"notes": ["By their coarse meshes of k-points, the list's energies can be several meV off.", "Spins are opposed in all of the Ti–Ti pairs at 3.35 Å and in none at 4.74 Å. The spins form alternating (110) layers, 2.4 Å apart.", "This is the lowest state found from 19 collinear starts. The list's distances and energies, per Ti, are from rougher runs with fewer k-points, on one structure close to the final one. With the two compared states relaxed and with the full k-points, this state lies 116 meV per Ti below the state without moments.", "This order's structure is far from that of the state with which it's compared, and no relaxation from it ended with parallel spins, so their difference needn't be a coupling of the spins."]}}